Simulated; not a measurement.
{"formula": "NiN2Se2", "space_group": "C2/m", "property": "relaxed structure and formation energy", "method": {"name": "r²SCAN+rVV10", "program": "dft", "known_error": "On layered crystals in our tests, it missed measured formation enthalpies by 0.08 eV per atom and volumes by 1.9% on average. Its competing phases and elements may have used any of our builds. Put on one zero, their energies agreed within 0.13 meV per atom in nine of ten, but about one magnetic run in fifty ended in another state."}, "notes": ["A learned potential took the relaxation's first steps, and DFT finished it. No distortion of lower symmetry was looked for, except any that an order of spins or orbitals brings, so the crystal may be unstable against one.", "The hull is built from a list of measured and predicted phases of these elements, in the same method. Most of those were relaxed by a learned potential and then loosely by DFT, which in a few left the potential's cell as it was.", "In our tests the cohesive energies of 22 transition metals missed by 0.4 eV per atom on average, and a compound carries its elements' errors in proportion.", "Our list of phases has no other structure of this formula, so none was compared."], "caution": "Some of these results are doubtful; see the notes after them.", "structure": {"cell": {"a": 6.052, "b": 3.483, "c": 9.513, "beta": 96.34}, "sites": [["Ni", "2a", 0, 0, 0], ["N", "4i", 0.0442, 0, 0.4528], ["Se", "4i", 0.3559, 0, 0.1322]], "relaxed_in": "r²SCAN+rVV10", "before_relaxation": {"source": "a calculated one from the Alexandria database", "space_group": "C2/m", "cell": {"a": 6.158, "b": 3.549, "c": 10.5, "beta": 93.46}, "sites": [["Ni", "2a", 0, 0, 0], ["N", "4i", 0.03, 0, 0.451], ["Se", "4i", 0.3452, 0, 0.1176]]}}, "values": {"formation_energy_eV_per_atom": -0.184, "energy_above_hull_meV_per_atom": 43, "cohesive_energy_eV_per_atom": 4.16, "band_gap_eV": 0.17, "gap_is_direct": false, "least_direct_gap_eV": 0.82, "density_g_per_cm3": 4.08, "volume_Å3_per_atom": 19.93, "magnetic_order": "none", "dimensions_of_bonding": 2, "is_polar": false, "nearest_neighbours_Å": {"N–N": 1.09, "Ni–Se": 2.37}, "neighbours": {"Ni": "6 Se at 2.37 Å [NiSe₆ octahedron, angles 85 to 95°]", "N": "1 N at 1.09 Å", "Se": "3 Ni at 2.37 Å"}, "shortest_distances_of_other_pairs_Å": {"Ni–Ni": 3.48}, "lowest_mixture_of_other_formulas": [{"formula": "NiSe2", "space_group": "Pa-3", "share_of_atoms": 0.6, "formation_energy_eV_per_atom": -0.346, "structure_is_from": "the Materials Project"}, {"formula": "N2", "space_group": "P4_2/mnm", "share_of_atoms": 0.4, "formation_energy_eV_per_atom": -0.047, "structure_is_from": "the Materials Project"}], "energy_above_that_mixture_meV_per_atom": 43}, "notes_on_the_results": {"notes": ["With a gap as narrow as this crystal's, r²SCAN+rVV10 can put the wrong valley lowest, as it does in Ge.", "Through its 6 Se, Ni shares edges with 6 Ni. That count leaves out N.", "The strongest bonds, judged by their lengths, form layers and separate N₂ groups, and the shortest contact between those is N–N at 3.09 Å. That joins two of one kind of part, and not parts of different kinds.", "The formation energy is relative to ferromagnetic fcc Ni, N₂ molecules and trigonal Se.", "No lower state came from starting with parallel spins.", "The band gap is indirect, from Γ to a point near k = (0, 0.51, 0.46). The least direct gap lies at a point near k = (0.2, 0.2, −0.47). Here k is in the reciprocal axes of the conventional cell.", "In r²SCAN+rVV10, a gap as narrow as this crystal's is often half the real one, or less."]}, "run_times": {"relaxation_and_ground_state": ["The learned potential PET-OMat, first guess at the structure, which DFT may not use (5 atoms): 7 s on 4 vCPUs (Intel Xeon).", "r²SCAN+rVV10 single point, 5 runs (5 atoms): from 4 s (120 k-points, light settings) to 15 s (98 k-points, spin-polarised) on 4 vCPUs (AMD EPYC), summing to 40 s.", "r²SCAN+rVV10 relaxation, 2 runs (5 atoms): 7 s (432 k-points, 5 steps) and 10 s (192 k-points, 10 steps) on 16 vCPUs (AMD EPYC).", "r²SCAN+rVV10 relaxation (5 atoms, 192 k-points, 5 steps): 15 s on 4 vCPUs (AMD EPYC).", "r²SCAN+rVV10 single point with band energies (5 atoms, 225 k-points, bands at 339 k-points): 10 s on 16 vCPUs (AMD EPYC).", "r²SCAN+rVV10 single point with band energies, 2 runs (5 atoms, 225 k-points): 9 s (bands at 62 k-points) and 9 s (bands at 45 k-points) on 4 vCPUs (AMD EPYC).", "Together these used 13 vCPU-minutes."]}}